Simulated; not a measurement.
{"series": "Binding of C₂H₄NO₂⁻, to give Cu(II) with n × glycinate, at a net charge of +2 − n", "what_changes": "the number of ligands, n", "about": "These values are gathered from the members' own records, and the series may have further members that aren't given here. A pair of members is compared in the methods that have both. The methods disagree on it if two put it in opposite orders, each by more than any stated margin, and it's otherwise too close to tell if one is within that margin. Signs are counted likewise. A percentage is null where the mean size is within the margin. Agreement between methods doesn't show that they're right.", "quantities": [{"quantity": "log₁₀ K of binding, with 12 outer waters", "methods_and_checks": ["Single points in def2-TZVPD and SMD water, with any CCSD(T) in a local approximation (DLPNO) and near its basis limit, on B3LYP-D4's structures and vibrations of the lowest forms that a learned potential proposed, at 25 °C. Any CCSD(T) has ωB97M-V's outer waters. All methods share their arrangements, which scatter by about 6 kJ/mol a solute, so small differences between members may be chance. Against 553 binding constants that were measured, or follow from measured constants, ωB97M-V's values with 12 outer waters were 2.5 powers of ten off on average (50% of their mean size), with a mean error of +1.8. The other methods' average misses were: PBE0-D3(BJ) 3.3, r²SCAN-D4 2.9, CCSD(T) 2.5 (on 131). Between like-charged cases that differ only in the ion or the ligand, the 2741 changes were off by 67% of their measured mean size, and 92% of the 1754 of a power of ten or more had the right sign. Within one oxidation state, the 2708 changes were off by 67% of their measured mean size, and 92% of the 1736 of a power of ten or more had the right sign. The check of ωB97M-V, whose marks were 2 powers of ten, 50% and 85%, was missed."], "members": [{"member": "n = 1", "note": "[Cu(H₂O)₆]²⁺ + C₂H₄NO₂⁻ ⇌ [Cu(C₂H₄NO₂)(H₂O)₄]⁺ + 2 H₂O.", "ωB97M-V": 11.1, "PBE0-D3(BJ)": 11.9, "r²SCAN-D4": 11.5}, {"member": "n = 2", "note": "[Cu(C₂H₄NO₂)(H₂O)₄]⁺ + C₂H₄NO₂⁻ ⇌ [Cu(C₂H₄NO₂)₂(H₂O)₂] + 2 H₂O.", "ωB97M-V": 9.2, "PBE0-D3(BJ)": 9.7, "r²SCAN-D4": 8.4}, {"member": "n = 3", "note": "[Cu(C₂H₄NO₂)₂(H₂O)₂] + C₂H₄NO₂⁻ ⇌ [Cu(C₂H₄NO₂)₃]⁻ + 2 H₂O.", "ωB97M-V": -0.1, "PBE0-D3(BJ)": 1.7, "r²SCAN-D4": 0.7}], "agreement": {"margin": 0.5, "all methods": {"on_each_member's_sign": {"agree": 2, "disagree": 0, "too_close_to_tell": 1}, "on_each_pair's_order": {"agree": 3, "disagree": 0}}, "PBE0-D3(BJ) against ωB97M-V": {"on_each_member's_sign": {"agree": 2, "disagree": 0, "too_close_to_tell": 1}, "on_each_pair's_order": {"agree": 3, "disagree": 0}, "mean_difference": 1.03, "mean_absolute_difference_as_percent_of_the_mean_size": 15.2, "mean_absolute_difference_in_changes_between_members_as_percent_of_their_mean_size": 11.6}, "r²SCAN-D4 against ωB97M-V": {"on_each_member's_sign": {"agree": 2, "disagree": 0, "too_close_to_tell": 1}, "on_each_pair's_order": {"agree": 3, "disagree": 0}, "mean_difference": 0.133, "mean_absolute_difference_as_percent_of_the_mean_size": 9.8, "mean_absolute_difference_in_changes_between_members_as_percent_of_their_mean_size": 14.3}}}, {"quantity": "log₁₀ K of binding, with no outer waters", "methods_and_checks": ["Single points in def2-TZVPD and SMD water, with any CCSD(T) in a local approximation (DLPNO) and near its basis limit, on B3LYP-D4's structures and vibrations of the lowest forms that a learned potential proposed, at 25 °C. Each species' form was chosen by ωB97M-V, allowing for outer waters, and so needn't be its lowest without them, or in another method. Against 553 binding constants that were measured, or follow from measured constants, ωB97M-V's values with no outer waters were 9.3 powers of ten off on average (185% of their mean size), with a mean error of +9.3. The other methods' average misses were: PBE0-D3(BJ) 10.0, r²SCAN-D4 10.1, LC-ωPBE-D3(BJ) 10.4, CCSD(T) 9.1 (on 188). Between like-charged cases that differ only in the ion or the ligand, the 2741 changes were off by 121% of their measured mean size, and 93% of the 1754 of a power of ten or more had the right sign. Within one oxidation state, the 2708 changes were off by 120% of their measured mean size, and 93% of the 1736 of a power of ten or more had the right sign. The check of ωB97M-V, whose marks were 2 powers of ten, 50% and 85%, was missed."], "members": [{"member": "n = 1", "note": "[Cu(H₂O)₆]²⁺ + C₂H₄NO₂⁻ ⇌ [Cu(C₂H₄NO₂)(H₂O)₄]⁺ + 2 H₂O.", "ωB97M-V": 18.2, "PBE0-D3(BJ)": 19.3, "r²SCAN-D4": 19.9, "LC-ωPBE-D3(BJ)": 20.7}, {"member": "n = 2", "note": "[Cu(C₂H₄NO₂)(H₂O)₄]⁺ + C₂H₄NO₂⁻ ⇌ [Cu(C₂H₄NO₂)₂(H₂O)] + 3 H₂O.", "ωB97M-V": 16.0, "PBE0-D3(BJ)": 17.3, "r²SCAN-D4": 16.9, "LC-ωPBE-D3(BJ)": 18.8}, {"member": "n = 3", "note": "[Cu(C₂H₄NO₂)₂(H₂O)] + C₂H₄NO₂⁻ ⇌ [Cu(C₂H₄NO₂)₃]⁻ + H₂O.", "ωB97M-V": 1.9, "PBE0-D3(BJ)": 2.1, "r²SCAN-D4": 2.1, "LC-ωPBE-D3(BJ)": 2.7}], "agreement": {"margin": 0.5, "all methods": {"on_each_member's_sign": {"agree": 3, "disagree": 0}, "on_each_pair's_order": {"agree": 3, "disagree": 0}}, "PBE0-D3(BJ) against ωB97M-V": {"on_each_member's_sign": {"agree": 3, "disagree": 0}, "on_each_pair's_order": {"agree": 3, "disagree": 0}, "mean_difference": 0.867, "mean_absolute_difference_as_percent_of_the_mean_size": 7.2, "mean_absolute_difference_in_changes_between_members_as_percent_of_their_mean_size": 6.7}, "r²SCAN-D4 against ωB97M-V": {"on_each_member's_sign": {"agree": 3, "disagree": 0}, "on_each_pair's_order": {"agree": 3, "disagree": 0}, "mean_difference": 0.933, "mean_absolute_difference_as_percent_of_the_mean_size": 7.8, "mean_absolute_difference_in_changes_between_members_as_percent_of_their_mean_size": 9.2}, "LC-ωPBE-D3(BJ) against ωB97M-V": {"on_each_member's_sign": {"agree": 3, "disagree": 0}, "on_each_pair's_order": {"agree": 3, "disagree": 0}, "mean_difference": 2.03, "mean_absolute_difference_as_percent_of_the_mean_size": 16.9, "mean_absolute_difference_in_changes_between_members_as_percent_of_their_mean_size": 12.3}}}, {"quantity": "the product's shortest bond from the centre to that ligand, in Å", "methods_and_checks": ["B3LYP-D4 in C-PCM water, with no outer waters. Each species' form was chosen by ωB97M-V, allowing for outer waters, and so needn't be its lowest without them, or in another method."], "members": [{"member": "n = 1", "note": "In [Cu(C₂H₄NO₂)(H₂O)₄]⁺.", "B3LYP-D4": 1.968}, {"member": "n = 2", "note": "In [Cu(C₂H₄NO₂)₂(H₂O)].", "B3LYP-D4": 1.982}, {"member": "n = 3", "note": "In [Cu(C₂H₄NO₂)₃]⁻.", "B3LYP-D4": 2.02}]}]}